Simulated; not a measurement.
{"material": "amorphous Si₃₈H₃₅N₂₇ at 2.098 g/cm³", "nominal_atomic_percent": {"H": 35.0, "N": 27.0, "Si": 38.0}, "how_its_cells_were_made": "Learned potentials (NEPs) cooled 6 melts of about 132 atoms (starting temperature 3200 to 3600 K) at 7.6 to 29 K/ps, at the stated density. Of several coolings of each, the amorphous one of lowest energy was annealed by the learned potential PET-MAD. The amorphous ones were 1 from NEP89 and 5 from the NEP fitted to PBEsol. VASP, in r²SCAN+rVV10 without spin, then relaxed each glass's atoms at 0 K. Springs hindered gas molecules from forming while it was hot. The density is an input. So fast a quench leaves far more dangling bonds than a real film has, and the composition may really crystallise or unmix.", "cell": "Number 4 of 6. One cell's values scatter about the glass's.", "atoms_in_the_cell": {"H": 46, "N": 36, "Si": 51}, "structure": {"method": "A learned potential's quench, last relaxed in r²SCAN+rVV10 by our DFT code.", "cubic_cell_side_angstrom": 11.621, "positions_angstrom": {"H": [[2.42, 5.03, 0.5], [8.64, 5.33, 2.58], [8.77, 8.13, 7.8], [7.33, 5.14, 6.91], [2.71, 8.94, 8.03], [2.9, 5.75, 6.69], [0.46, 4.53, 5.73], [5.94, 6.58, 7.71], [2.38, 2.75, 11.21], [1.8, 2.71, 8.86], [5.41, 1.61, 0.91], [4.97, 0.7, 5.91], [4.19, 10.63, 7.5], [5.82, 9.45, 9.12], [7.6, 1.44, 0.07], [4.18, 8.08, 7.0], [6.3, 9.69, 4.84], [2.72, 8.4, 11.08], [5.68, 8.19, 11.08], [6.01, 2.28, 2.96], [1.35, 7.58, 9.53], [11.03, 2.91, 3.25], [7.23, 0.57, 4.74], [3.76, 9.67, 4.14], [9.39, 1.73, 4.86], [8.95, 10.69, 1.49], [8.25, 5.83, 5.22], [1.75, 3.18, 1.89], [3.99, 6.89, 9.12], [4.34, 6.77, 0.94], [3.49, 2.44, 3.84], [9.69, 6.01, 8.7], [6.11, 10.96, 2.95], [3.2, 5.19, 10.6], [0.35, 4.61, 8.14], [1.9, 4.54, 4.2], [10.0, 3.52, 8.43], [2.97, 11.18, 5.3], [6.48, 8.79, 6.99], [10.86, 5.32, 3.14], [7.38, 3.42, 5.22], [8.39, 1.51, 6.63], [4.27, 3.57, 1.77], [0.49, 1.05, 9.35], [8.67, 3.23, 3.06], [9.99, 4.9, 6.74]], "N": [[4.3, 4.34, 8.43], [8.29, 10.27, 9.39], [6.13, 4.94, 3.18], [5.03, 4.59, 5.7], [2.76, 3.09, 6.43], [9.69, 1.42, 1.48], [11.19, 11.11, 2.89], [8.58, 1.51, 9.2], [10.14, 5.78, 11.29], [3.79, 6.27, 3.47], [10.42, 11.52, 10.67], [2.74, 8.46, 2.05], [5.78, 7.15, 5.11], [10.52, 2.87, 10.92], [0.77, 7.1, 0.56], [5.8, 2.78, 10.29], [2.3, 11.17, 2.5], [5.39, 8.53, 2.66], [0.78, 9.9, 0.5], [8.0, 7.34, 10.17], [10.4, 11.43, 7.76], [7.24, 6.77, 1.1], [5.8, 5.6, 10.54], [9.98, 7.53, 1.85], [0.66, 1.05, 0.74], [5.77, 11.48, 10.65], [1.56, 0.64, 7.19], [6.49, 0.13, 7.97], [6.84, 3.98, 0.98], [7.89, 7.96, 3.61], [8.2, 4.32, 10.07], [0.68, 10.09, 9.19], [4.07, 1.53, 8.29], [6.43, 2.82, 7.57], [1.14, 9.28, 4.17], [10.36, 8.64, 10.79]], "Si": [[8.29, 7.92, 1.94], [11.42, 10.05, 10.7], [0.14, 10.67, 4.52], [2.29, 2.6, 4.78], [5.71, 10.04, 1.83], [5.16, 5.7, 4.38], [2.06, 2.1, 0.89], [2.08, 5.91, 3.49], [9.57, 8.37, 6.58], [6.58, 10.69, 9.32], [8.7, 0.41, 4.74], [9.9, 3.01, 2.26], [9.64, 0.14, 2.61], [6.68, 4.15, 10.89], [3.69, 4.5, 6.79], [4.42, 10.7, 11.59], [11.44, 5.2, 6.89], [7.3, 5.32, 1.98], [9.0, 5.88, 9.99], [4.13, 7.45, 2.23], [4.28, 5.55, 9.68], [0.13, 7.52, 6.74], [6.59, 4.01, 6.32], [2.49, 2.01, 7.76], [3.57, 0.51, 1.66], [10.73, 7.31, 0.29], [10.76, 4.31, 0.42], [10.73, 1.32, 0.06], [5.57, 7.65, 6.76], [0.82, 11.21, 1.65], [6.32, 8.41, 4.1], [6.19, 1.4, 11.28], [5.11, 2.84, 8.71], [5.68, 3.53, 2.23], [7.5, 1.52, 7.8], [0.44, 11.62, 8.33], [7.81, 9.81, 0.84], [8.86, 7.09, 4.76], [1.8, 8.47, 0.61], [9.41, 11.59, 9.23], [2.57, 9.66, 3.29], [9.98, 10.65, 6.2], [0.8, 7.61, 4.5], [1.77, 0.42, 5.44], [1.34, 8.63, 8.48], [1.21, 5.5, 1.21], [10.6, 6.79, 3.32], [8.67, 8.93, 10.45], [6.58, 7.01, 11.14], [9.33, 3.04, 9.64], [4.87, 0.3, 7.34]]}}, "density": {"method": "It's an input.", "g_per_cm3": 2.1}, "pressure": {"method": "The static pressure at that density, in r²SCAN+rVV10 by our DFT code.", "known_error": "It was within 1.5 GPa of VASP's in 19 films. It depends on the quench, and isn't a prediction of a deposited film's stress.", "gpa": 0.6}, "thermal_conductivity": {"method": "Calculated by the harmonic theory of Allen and Feldman, in r²SCAN+rVV10 without spin, by our plane-wave PAW DFT code. That relaxed the cell's atoms again at its volume, to 0.003 eV/Å, and found its force constants by perturbation theory, at 500 eV and the k-point (¼, ¼, ¼). They were interpolated to 4×4×4 wavevectors. The long-ranged forces of the Born charges are left out in this cell, where the filled and empty levels at that k-point, which may be a defect's, lie within 0.5 eV, and the levels there are smeared by 0.05 eV. A mode's diffusivity sums its couplings to the others by the heat flux, and we gave that sum's delta function a Gaussian's standard deviation of 1.6 meV, which is four spacings of the lower half of the modes. The modes have Bose–Einstein statistics, and the structure is frozen at every temperature. Anharmonicity, the long free paths of sound waves, any electrons' heat and a film's interfaces are left out.", "known_error": "It failed its check, and can read far too low. For 17 films of silicon nitride, silicon and carbon at room temperature, it gave a median 0.7 of the measured value, and 0.4 to 1.0 for eight in ten. It told them apart no better than one constant does. Hydrogenated silicon came out at a third of the measured value, and a bulk diamond-like carbon at under a tenth. Three carbon films read 0.8 to 1.5 at room temperature, and 0.4 to 0.9 at 100 K.", "at_300_k_w_per_m_k": 0.626, "along_x_y_and_z_at_300_k_w_per_m_k": [0.588, 0.685, 0.603], "by_temperature_w_per_m_k": {"100 K": 0.306, "150 K": 0.427, "200 K": 0.514, "250 K": 0.577, "300 K": 0.626, "400 K": 0.692, "500 K": 0.732, "600 K": 0.758}}, "run_times": ["r²SCAN+rVV10 relaxation, perturbation theory and Allen–Feldman sums in our DFT code (133 atoms): 1,507 s on 16 vCPUs (AMD EPYC)."]}